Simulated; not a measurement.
{"formula": "La3O2Se2", "space_group": "C2/m", "property": "electric field gradients and quadrupole couplings", "method": {"name": "r²SCAN", "program": "dft", "known_error": "In our tests on 74 crystals, none a known magnet or with a U, 83 quadrupole couplings lay typically 10% from the measured ones, but small ones can be far off, and in four salts with nearly degenerate d orbitals Fe's Mössbauer splittings were mostly 1.6 to 3 times too large."}, "notes": ["The gradients are for atoms at rest. Vzz is the tensor's principal value of largest size. A coupling is the size of eQVzz/h, for the isotope's tabulated quadrupole moment Q (Stone, IAEA, INDC(NDS)-0833, 2021). A site's number counts its element's sites in the structure's order.", "The gradients are those of the magnetic state, whose order, uneven filling of the orbitals or slight distortion can give a site a gradient or an asymmetry that the structure's symmetry forbids. Where it makes a site's atoms differ, the largest is given. An NQR line leaves out the hyperfine field of that order, which would split it."], "caution": "Some of these results are doubtful; see the notes after them.", "values": {"sites": {"La1": {"Vzz_1e21_V_per_m2": -10.3, "asymmetry": 0.3, "Vzz_axis": "towards a neighbouring O", "isotope": "139La", "quadrupole_coupling_size_MHz": 51.1, "highest_NQR_line_MHz": 10.8}, "La2": {"Vzz_1e21_V_per_m2": 5.74, "asymmetry": 0.54, "Vzz_axis": "at 75° to its shortest bond (to O)", "isotope": "139La", "quadrupole_coupling_size_MHz": 28.6, "highest_NQR_line_MHz": 5.94}, "La3": {"Vzz_1e21_V_per_m2": -3.53, "asymmetry": 0.32, "Vzz_axis": "at 38° to its shortest bond (to O)", "isotope": "139La", "quadrupole_coupling_size_MHz": 17.6, "highest_NQR_line_MHz": 3.73}, "O1": {"Vzz_1e21_V_per_m2": 0.58, "asymmetry": 0.49, "isotope": "17O", "quadrupole_coupling_size_MHz": 0.358, "highest_NQR_line_MHz": 0.103}, "O2": {"Vzz_1e21_V_per_m2": -1.7, "asymmetry": 0.53, "isotope": "17O", "quadrupole_coupling_size_MHz": 1.05, "highest_NQR_line_MHz": 0.301}, "Se1": {"Vzz_1e21_V_per_m2": 3.29, "asymmetry": 0.01}, "Se2": {"Vzz_1e21_V_per_m2": 3.72, "asymmetry": 0.91}}}, "structure": {"cell": {"a": 15.755, "b": 4.053, "c": 11.921, "beta": 121.74}, "sites": [["La", "4i", 0.0941, 0, 0.1686], ["La", "4i", 0.1326, 0, 0.7831], ["La", "4i", 0.401, 0, 0.5415], ["O", "4i", 0.0433, 0, 0.3211], ["O", "4i", 0.4226, 0, 0.3538], ["Se", "4i", 0.2568, 0, 0.6502], ["Se", "4i", 0.3931, 0, 0.0304]], "relaxed_in": "r²SCAN", "starting_structure": "a calculated one from the Alexandria database"}, "ground_state": {"method": "r²SCAN", "program": "dft", "energy_above_hull_meV_per_atom": 88, "magnetic_order": "ferromagnetic", "kind_of_order_is_decided_in_this_method": false}, "notes_on_the_results": {"notes": ["At O1, O2, Se1 and Se2, a coarser mesh of k-points may change the gradient by up to a quarter, or by 0.04 × 10²¹ V/m² where it is small.", "Where the asymmetry is near 1, Vzz's sign and axis say little.", "The remaining notes are on the crystal's structure and ground state.", "The magnetic order is undecided, since a rougher run with opposed spins, which are slight within the atomic spheres, ended near or below parallel spins and wasn't followed up. DFT often gives a metal weak moments that the real one lacks, so this one's may not be real."]}, "run_times": {"this_property": ["r²SCAN single point with electric field gradients, 2 runs (14 atoms, spin-polarised): 2.4 min (288 k-points) and 6.6 min (640 k-points) on 16 vCPUs (Intel Xeon)."]}}